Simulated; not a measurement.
{"formula": "KIrO3", "space_group": "Pn-3", "property": "magnetic moments under pressure", "method": {"name": "r²SCAN, from cells of slightly less and more volume with the shape and atoms relaxed, at 0 K", "program": "dft", "known_error": "In our tests of r²SCAN on three strongly magnetic metals, the net moment's fall with pressure was within 12% of the measured one in two of them, but three times too small in YFe₂, and in 29 crystals whose d ln m/d ln V was 1 or more, another meta-GGA found no magnetic order in half, and typically differed by a factor of two in the rest."}, "notes": ["The values leave out spin–orbit coupling.", "The remaining notes are on the crystal's structure and ground state.", "Without a U, r²SCAN can turn an insulating oxide or halide with moments into a metal.", "The magnetic orders were compared without spin–orbit coupling, which is strong on Ir, and can change which is lowest.", "r²SCAN can give a metal moments that are too large, or that the real one lacks, and can choose the wrong order."], "caution": "The crystal's structure or ground state is in some doubt; see the notes after the results.", "values": {"log_moment_slope_with_log_volume": 3.22, "hydrostatic_bulk_modulus_GPa": 103}, "structure": {"origin_choice": 2, "cell": {"a": 9.457}, "sites": [["K", "4b", 0, 0, 0], ["K", "8e", 0.4043, 0.4043, 0.4043], ["Ir", "12g", 0.0917, 0.75, 0.25], ["O", "12f", 0.6121, 0.25, 0.25], ["O", "24h", 0.0461, 0.0972, 0.7464]], "relaxed_in": "r²SCAN", "starting_structure": "a calculated one from the Materials Project"}, "ground_state": {"method": "r²SCAN", "program": "dft", "energy_above_hull_meV_per_atom": 0, "magnetic_order": "antiferromagnetic"}, "notes_on_the_results": {"notes": ["With 2% less and more volume (steps of 0.02 in ln V), and the shape and atoms relaxed, in the same magnetic order, the pressure changes by +2.13 and −1.99 GPa, which is a bulk modulus of 103 GPa.", "The integral of the spin density's size, which is 0.12 μB per atom, changes by −6.55% when squeezed and by +6.32% when stretched, so d ln m/d ln V is 3.22.", "The remaining notes are on the crystal's structure and ground state.", "An estimate puts this formula's other structure higher. It rests on a stored DFT result in the DFT code's r²SCAN.", "Spin–orbit coupling takes the ground state's density of states at the Fermi level from 0.29 to 0.42 per eV per atom.", "By the formula's charges, its Ir has four 5d electrons, and in an octahedron spin–orbit coupling usually leaves such an ion with no moment (J = 0). So the real crystal may well have no moments on Ir, and no order of them. In our tests K₂OsBr₆ and Ba₂YIrO₆ kept their moments even with the coupling, though both are really non-magnetic (Warzanowski et al., doi:10.1103/PhysRevB.108.125120, 2023; and Hammerath et al., arXiv:1707.06027, 2017).", "Spin–orbit coupling takes the ground state's largest spin moment from 0.45 to 0.30 μB."]}, "run_times": {"this_property": ["r²SCAN relaxation in a fixed cell, 2 runs (120 atoms, 54 k-points, spin-polarised): 9.6 min (3 steps) and 14 min (6 steps) on 32 vCPUs (Intel Xeon).", "r²SCAN relaxation in a fixed cell, 5 runs (120 atoms, 54 k-points, spin-polarised): from 16 min (4 steps) to 27 min (5 steps) on 16 vCPUs (Intel Xeon), summing to 1.8 h.", "Together these used 41 vCPU-hours."]}}